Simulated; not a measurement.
{"property": "capture of carriers at a defect's level", "host": "β-Si₃N₄", "formula": "Si3N4", "space_group": "P6_3/m", "defect": "O on a site of N next to a vacancy of N", "symbol": "O_N–v_N", "level": "(0/-1)", "lies_on": "site 1 of N's 2 kinds (3 Si at a mean 1.73 Å in the crystal) and site 2 of N's 2 kinds (3 Si at a mean 1.74 Å in the crystal)", "method": "Every value is calculated by DFT, and not measured, in our plane-wave PAW DFT code. Each is under its method's name: the screened hybrid HSE06; DD-r²SCAN, which is r²SCAN with a share of 1/ε∞ = 0.248 of unscreened exact exchange; the middle-range hybrid HISS; or plain r²SCAN, whose gap is too narrow. The cell has 168 sites, on r²SCAN's lattice, with one mean-value k-point and smooth cutoffs centred on 510 eV (HSE06 and HISS) and 540 eV (DD-r²SCAN and r²SCAN). Each charge's start came from a search of many sites, shapes and spins in r²SCAN and HSE06, on an earlier build. HSE06 relaxed those starts. To find two states that a downhill path joins, one charge's structure is then given the other charge and relaxed. Each method relaxed both states at those spins, and followed each along the line through the minima, with closed shells kept unpolarised. Lower electronic states were searched for at both minima's structures, and not at the other points. The points take a looser SCF tolerance than the default, which moved a test's energy by under 0.2 meV. Where the carrier leaves its orbital on the defect, the difference of the two curves is extended as a straight line. Levels have Kumagai and Oba's correction (Phys. Rev. B 89, 195205), and count from that method's own band edges. The ions beyond the cell are added, as a second vibration that a point charge displaces, to the relaxation energies, Huang–Rhys factors, light, barriers and cross-sections. Cross-sections follow Alkauskas, Yan and Van de Walle (Phys. Rev. B 90, 075202), on each method's anharmonic curves. All take HSE06's electron–phonon coupling with the bands within 26 meV of the edge, uncorrected for the cell's charge, and a point charge's Sommerfeld factor at HSE06's harmonic mean mass. That analysis is by our own code. There is no spin–orbit coupling, dispersion term, vibrational entropy or narrowing of the gap by vibrations.", "lab_check": {"result": "This kind missed most of the marks that were set before it was compared with measurements. Only its levels passed. The figures are HSE06's, mostly for Si, Ge and GaN, and no gate oxide or silicon nitride was checked.", "levels": "Passed in HSE06 and DD-r²SCAN, and missed in the other two. 55 of 57 were found, and missed by 0.13 eV on average (10% of the gap), and by up to 0.67. DD-r²SCAN's missed by 0.13, HISS's by 0.18 and r²SCAN's by 0.28. Differences within a host missed by 0.14 eV, which is 90% of their mean size, though those over 0.2 eV had the right sign in 93% of pairs. The only three in oxides (Ga₂O₃ and ZnO) were all about 0.4 eV too shallow (34 to 71% of their depth). HSE06's gaps of GaN and AlN are 8% too narrow, and the other hybrids' 5 to 16% too wide. Oxides' gaps may be further off.", "relaxation_energies": "Missed. 20 were too large by 0.17 eV on average (53% of the measured mean), as an offset and not a factor, and the other hybrids' were larger still. In GaN about 0.07 eV of that comes from how the measured ones are defined. Changes within a host were good to 28%, and those over 0.1 eV had the right sign in 96% of pairs. Ten phonon energies were 37% too low, largely as they leave out the ions beyond the cell.", "light": "Missed. All 16 energies were too low, by 0.45 eV on average (17%; DD-r²SCAN's missed by 12% and HISS's by 11%) and by up to 1.3 in ZnO, though changes over 0.2 eV within a host all had the right sign. Ten widths in GaN were within 11% on average, but their order was unreliable.", "cross_sections": "Missed badly. 30 of 44 got a value. The 16 that release under three times their relaxation energy were off by a median factor of 10, and by up to 10⁵. The other 14 were off by a median factor of about 6,000, and by up to 10¹⁰ or more, nearly all too low, as were all 7 at attractive centres.", "barriers": "Missed. The cross-sections' own had a value for only 11, which missed by 0.02 eV on average, or as much as their size. Of the 16 classical barriers on the curves, 8 were under 0.1 eV, and the rest were 0.12 to 2.3 eV. So a high barrier or a small cross-section here doesn't show that the real capture is slow."}, "known_error": "A random sample, of 69 levels of 25 defects, was repeated in HSE06 in a cell about twice as large, at one k-point. In gaps over 2 eV the levels moved by 0.3% of the gap on average, the relaxation energies by 1.5% of their mean and the barriers by 5% of theirs. In narrower gaps those were 1.3%, 7% and 27%, the last mostly in a few cases. Cross-sections typically moved under twofold, but at worst by over 10⁵ (in Ge). By the later, fuller set of those repeats, about one in nine distances between the minima, and one in seven Huang–Rhys factors, moved by 10% or more. Searching 26 crossings in all coordinates changed their barriers by about 20% of their mean, and lowered 5 by over 0.1 eV. In a small cell, VASP's HSE06 repeated 172 sums of the two relaxation energies to 0.3% of their mean in the wider gaps, and to 0.5% in the narrower. In one more it ended in another electronic state, and was 55% higher. A barrier that rests on an extended curve is rough. Searching 61 defects again, with three times the random moves, found a lower state at 7 of their 183 stable charges (4%).", "definitions": "Q is the mass-weighted distance along the straight line from the higher charge's minimum (x = 0) to the lower's (x = 1). A charge's relaxation energy is its energy at the other's structure above its own minimum. Its phonon energy is from the cell's curvature along Q about that minimum, and its Huang–Rhys factor counts the phonons in its relaxation. A barrier on the curves is the least classical energy at which the two states meet, with the carrier at its band's edge. Tunnelling or a crossing off the line can make a real activation energy far lower, and a repulsive centre's field adds to it. Marcus's is (released − λ)²/4λ, for the mean relaxation energy λ, where the two are within twofold. A capture is inverted if it releases more than the final charge's relaxation energy. Light's energies are vertical ones, between the level and that band's edge. They're given where they lie in the gap and both charges keep the carrier on the defect, and don't show that it glows. A width is at half height, for a Gaussian. It takes one vibration along the line for all those in the cell, and so is narrower than they would give wherever soft and stiff ones both take part. A cross-section is for direct capture by many phonons alone, into one final structure, and is the coefficient over √(3kT/m), with the density-of-states mass. It leaves out capture through excited or hydrogen-like states, other vibrations, Auger capture and light, so a real one can be far larger. The carrier is taken to be in its band, though many oxides trap holes by themselves. A host's atom between the sites, with an empty site beside it, has sometimes just swung aside by about 1 Å, with its bonds whole. A small v is a vacancy.", "notes_with_values_in_HSE06_unless_they_name_another_method": ["Some of these results are doubtful; see the notes after them."], "band_gap_eV": {"HSE06": 5.77, "DD-r²SCAN": 6.95, "HISS": 6.62, "r²SCAN": 4.99}, "level_above_valence_band_eV": {"HSE06": 4.52, "DD-r²SCAN": 5.08, "HISS": 5.15, "r²SCAN": 3.85}, "distance_between_the_minima_u½Å": {"HSE06": 1.93, "DD-r²SCAN": 1.92, "HISS": 1.92, "r²SCAN": 1.92}, "longest_move_of_an_atom_Å": {"HSE06": 0.2, "DD-r²SCAN": 0.2, "HISS": 0.2, "r²SCAN": 0.19}, "part_of_each_relaxation_energy_from_ions_beyond_the_cell_eV": 0.21, "states": [{"charge": 0, "net_spin_μB": 0, "structure_in_HSE06": "One O lies on a 3-fold site of N, with 2 Si at 1.65 Å. A 3-fold site of N is empty, 3.00 Å from the O. Of the host's other atoms, these have drawn together: Si–Si from 3.00 to 2.32 Å and Si–Si from 3.00 to 2.49 Å.", "relaxation_energy_eV": {"HSE06": 1.02, "DD-r²SCAN": 1.07, "HISS": 1.08, "r²SCAN": 0.99}, "phonon_energy_meV": {"HSE06": 43, "DD-r²SCAN": 44, "HISS": 45, "r²SCAN": 43}, "Huang_Rhys_factor": {"HSE06": 20.0, "DD-r²SCAN": 21.0, "HISS": 21.0, "r²SCAN": 20.0}}, {"charge": -1, "net_spin_μB": 1, "structure_in_HSE06": "One O lies 0.32 Å from a 3-fold site of N, with 2 Si at 1.64 Å. A 3-fold site of N is empty, 3.09 Å from the O. Of the host's other atoms, these have drawn together: Si–Si from 3.00 to 2.32 Å and Si–Si from 3.00 to 2.50 Å.", "relaxation_energy_eV": {"HSE06": 0.89, "DD-r²SCAN": 0.97, "HISS": 0.98, "r²SCAN": 0.86}, "phonon_energy_meV": {"HSE06": 41, "DD-r²SCAN": 43, "HISS": 43, "r²SCAN": 40}, "Huang_Rhys_factor": {"HSE06": 18.0, "DD-r²SCAN": 19.0, "HISS": 19.0, "r²SCAN": 18.0}}], "electron_capture": {"reaction": "O_N–v_N(0) + e⁻ → O_N–v_N(-1)", "centre": "neutral", "energy_released_eV": {"HSE06": 1.25, "DD-r²SCAN": 1.87, "HISS": 1.48, "r²SCAN": 1.14}, "barrier_rests_on_an_extended_curve_in": "HSE06, DD-r²SCAN, HISS and r²SCAN", "barrier_on_the_curves_eV": {"HSE06": 0.05, "HISS": 0.08, "r²SCAN": 0.03}, "Marcus's_barrier_eV": {"HSE06": 0.02, "DD-r²SCAN": 0.18, "HISS": 0.05, "r²SCAN": 0.01}, "emitted_light_eV": {"HSE06": 0.36, "DD-r²SCAN": 0.9, "HISS": 0.49, "r²SCAN": 0.27}, "its_width_at_0_K_eV": {"DD-r²SCAN": 0.55}, "absorbed_light_that_frees_the_carrier_eV": {"HSE06": 2.26, "DD-r²SCAN": 2.94, "HISS": 2.56, "r²SCAN": 2.13}, "direct_multiphonon_cross_section_at_300_K_cm²": {"HSE06": 1.3e-16, "DD-r²SCAN": 3.1e-18, "HISS": 6.6e-17, "r²SCAN": 1.8e-16}, "its_range_among_the_hybrids_in_decades": 1.6, "in_HSE06": {"coupling_eV_per_u½Å": 0.0065, "coupling_taken_at": "O_N–v_N(-1)", "Sommerfeld_factor_at_300_K": 1.0, "coefficient_at_300_K_cm³_per_s": 1.8e-09, "cross_section_cm²": {"150 K": 1.6e-16, "450 K": 1.2e-16}, "its_activation_energy_near_300_K_eV": -0.01}}, "hole_capture": {"reaction": "O_N–v_N(-1) + h⁺ → O_N–v_N(0)", "centre": "attractive", "energy_released_eV": {"HSE06": 4.52, "DD-r²SCAN": 5.08, "HISS": 5.15, "r²SCAN": 3.85}, "barrier_rests_on_an_extended_curve_in": "HSE06, DD-r²SCAN, HISS and r²SCAN", "barrier_on_the_curves_eV": {"HSE06": "over 2.5", "DD-r²SCAN": "over 2.5", "HISS": "over 2.5"}, "Marcus's_barrier_eV": {"HSE06": "over 2.5", "DD-r²SCAN": "over 2.5", "HISS": "over 2.5", "r²SCAN": 2.29}, "emitted_light_eV": {"HSE06": 3.5, "DD-r²SCAN": 4.01, "HISS": 4.07, "r²SCAN": 2.86}, "its_width_at_0_K_eV": {"HSE06": 0.59, "DD-r²SCAN": 0.6, "HISS": 0.61, "r²SCAN": 0.58}, "absorbed_light_that_frees_the_carrier_eV": {"HSE06": 5.41, "DD-r²SCAN": 6.05, "HISS": 6.13, "r²SCAN": 4.71}, "doubts_on_the_cross_section": "In HSE06 the capture releases over three times its relaxation energy, where one vibration gives far too little, and other routes usually take over. An attractive centre often captures much faster through its hydrogen-like states.", "direct_multiphonon_cross_section_at_300_K_cm²": {"HSE06": "under 1e-24", "DD-r²SCAN": "under 1e-24", "HISS": "under 1e-24", "r²SCAN": "under 1e-24"}, "in_HSE06": {"coupling_eV_per_u½Å": 0.014, "coupling_taken_at": "O_N–v_N(0)", "Sommerfeld_factor_at_300_K": 21.0}}, "agreement_between_methods": {"the_level_lies": {"in the gap's upper half": "HSE06, DD-r²SCAN, HISS and r²SCAN"}, "the_lower_barrier_on_the_curves_is": {"the electron's": "HSE06, DD-r²SCAN, HISS and r²SCAN"}, "the_electron's_capture_is": {"inverted": "HSE06, DD-r²SCAN, HISS and r²SCAN"}, "the_hole's_capture_is": {"inverted": "HSE06, DD-r²SCAN, HISS and r²SCAN"}, "range_of_λ_among_the_hybrids_as_percent_of_its_mean": 8}, "atoms_in_HSE06": {"orbital_that_takes_the_carrier": "By Löwdin's projections at x = 0.5 and one k-point, which can make like atoms differ, it has 29% on Si4 (mostly p), 25% on Si1 (mostly s), 8% on N1 (mostly p) and 6% on Si5 (mostly p), and 4% on the half of the atoms that is furthest from the defect.", "bonds_and_near_distances_that_change_most_Å_from_0_to_-1": ["Si5–Si4 3.250 → 2.999", "N1–Si7 1.762 → 1.712", "Si6–N1 1.762 → 1.712", "N1–Si4 1.805 → 1.852", "Si5–N4 1.717 → 1.762", "Si4–N3 1.746 → 1.790", "Si4–N2 1.746 → 1.790"], "shortest_distances_between_a_vacancy's_neighbours_Å": ["Si–Si 2.32 → 2.32 (3.00 in the perfect crystal)", "Si–Si 2.49 → 2.50 (3.00 in the perfect crystal)", "Si–Si 3.25 → 3.00 (3.00 in the perfect crystal)"], "columns": "atom | place at x = 0, in Å from the defect's middle | move to x = 1, in Å | moments at x = 0 and 1, in μB", "nearest_atoms": ["O1 | 0.79 -1.28 0.00 | 0.02 -0.09 0.00 | 0.00 0.03", "Si1 | -1.23 0.30 0.00 | 0.04 -0.11 0.00 | 0.00 0.23", "Si2 | 1.48 -1.64 -1.46 | 0.01 -0.01 -0.01 | 0.00 0.01", "Si3 | 1.48 -1.64 1.46 | 0.01 -0.01 0.01 | 0.00 0.01", "Si4 | 0.80 1.75 -0.01 | -0.11 0.08 0.00 | 0.00 0.23", "Si5 | -2.41 2.31 0.00 | 0.13 -0.06 0.00 | 0.00 0.09", "N1 | 0.55 3.54 -0.01 | 0.14 0.14 0.00 | 0.00 0.09", "N2 | 1.69 1.47 1.47 | -0.02 0.02 -0.01 | 0.00 0.01", "N3 | 1.69 1.48 -1.48 | -0.02 0.02 0.02 | 0.00 0.01", "N4 | -3.90 1.46 0.00 | 0.04 0.01 0.00 | 0.00 0.00", "Si6 | 0.57 4.56 1.43 | 0.03 0.05 0.00 | 0.00 0.02", "Si7 | 0.57 4.56 -1.44 | 0.03 0.05 0.01 | 0.00 0.02"]}, "curves_in_HSE06": {"columns": "x | Q in u½Å | the cell's energy in eV above its own minimum, of O_N–v_N(0) | of O_N–v_N(-1). Brackets mark a point that the curve leaves out, as one charge's electrons are changing their state there or before it, and a dash one that wasn't obtained.", "points": ["-1.79 | -3.45 | 2.596 | –", "-1.31 | -2.53 | 1.398 | –", "-0.86 | -1.65 | 0.599 | –", "-0.41 | -0.80 | 0.141 | (1.276)", "0.00 | 0.00 | 0.000 | 0.683", "0.25 | 0.48 | 0.051 | 0.395", "0.50 | 0.97 | 0.204 | 0.179", "0.75 | 1.45 | 0.457 | 0.046", "1.00 | 1.93 | 0.809 | 0.000", "1.44 | 2.78 | 1.658 | 0.145", "1.89 | 3.66 | 2.820 | 0.602", "2.36 | 4.55 | 4.288 | 1.398", "2.85 | 5.51 | (5.958) | 2.590"]}, "host_crystal": {"primitive_cell_Å": ["0.0000 0.0000 -2.9061", "3.8027 -6.5865 0.0000", "-7.6055 0.0000 0.0000"], "supercell_matrix": [[0, 2, 1], [0, 1, -1], [-4, -1, 0]], "nearest_image_Å": 13.2, "means_over_directions_in_r²SCAN": {"optical_permittivity": 4.02, "static_permittivity": 7.75, "mean_longitudinal_optical_phonon_meV": 130}, "masses_of_one_band_and_valley_in_HSE06": {"electron": {"density_of_states": 0.71, "harmonic_mean": 0.47}, "hole": {"density_of_states": 1.0, "harmonic_mean": 0.96}}}, "notes_on_the_results": {"notes_with_values_in_HSE06_unless_they_name_another_method": ["This O_N–v_N(-1) lies 0.38 eV above the lowest that was found at that charge, and so is metastable. The level between the two charges' lowest states is at 4.14 eV from the valence band's edge."]}, "run_times": ["HSE06 relaxation and search for lower electronic states in our DFT code, 4 runs (167 atoms): 17 to 25 s each on one H100.", "HSE06 in our DFT code: both charges' relaxations, the points of both curves, and the searches for lower electronic states (167 atoms): 124 s on one H100.", "HSE06 relaxation of the perfect supercell, and band edges in the primitive cell, in our DFT code (168 atoms): 12 s on one H200.", "HSE06 electron–phonon couplings with the band edges in our DFT code (167 atoms): 113 s on one H100.", "DD-r²SCAN in our DFT code: both charges' relaxations, the points of both curves, and the searches for lower electronic states (167 atoms): 163 s on one H100.", "DD-r²SCAN relaxation of the perfect supercell, and band edges in the primitive cell, in our DFT code (168 atoms): 16 s on one H200.", "HISS in our DFT code: both charges' relaxations, the points of both curves, and the searches for lower electronic states (167 atoms): 178 s on one H100.", "HISS relaxation of the perfect supercell, and band edges in the primitive cell, in our DFT code (168 atoms): 27 s on one H200.", "r²SCAN in our DFT code: both charges' relaxations, the points of both curves, and the searches for lower electronic states (167 atoms): 511 s on 32 vCPUs (AMD EPYC 9755).", "r²SCAN relaxation of the perfect supercell, and band edges in the primitive cell, in our DFT code (168 atoms): 9 s on 32 vCPUs (AMD EPYC)."]}